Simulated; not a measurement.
{"formula": "Hf3AgN", "space_group": "Cmcm", "property": "electric field gradients and quadrupole couplings", "method": {"name": "r²SCAN", "program": "dft", "known_error": "In our tests on 74 crystals, 83 quadrupole couplings of various elements lay typically 10% from the measured ones, and within 25% four times in five, though small ones can be far off."}, "notes": ["The gradients are for atoms at rest. Vzz is the tensor's principal value of largest size. A coupling is the size of eQVzz/h, for the isotope's tabulated quadrupole moment Q (Stone, IAEA, INDC(NDS)-0833, 2021). A site's number counts its element's sites in the structure's order.", "Spin–orbit coupling is left out, which can move the gradients at and beside Hf. In our tests it moved some heavy elements' by next to nothing, and Bi's in Bi₂Se₃ by over half."], "caution": "Some of these results are doubtful; see the notes after them.", "values": {"sites": {"Hf1": {"Vzz_1e21_V_per_m2": 17.9, "asymmetry": 0.3, "isotope": "177Hf", "quadrupole_coupling_size_MHz": 1455, "highest_NQR_line_MHz": 309}, "Hf2": {"Vzz_1e21_V_per_m2": 10.2, "asymmetry": 0.18, "isotope": "177Hf", "quadrupole_coupling_size_MHz": 834, "highest_NQR_line_MHz": 178}, "Ag": {"Vzz_1e21_V_per_m2": 12.1, "asymmetry": 0.47}, "N": {"Vzz_1e21_V_per_m2": -0.33, "asymmetry": 0.98, "isotope": "14N", "quadrupole_coupling_size_MHz": 0.161, "highest_NQR_line_MHz": 0.16}}}, "structure": {"cell": {"a": 3.298, "b": 11.473, "c": 8.948}, "sites": [["Hf", "4c", 0, 0.0435, 0.25], ["Hf", "8f", 0, 0.3742, 0.0454], ["Ag", "4c", 0, 0.7489, 0.25], ["N", "4a", 0, 0, 0]], "relaxed_in": "r²SCAN", "starting_structure": "a calculated one from the Open Quantum Materials Database"}, "ground_state": {"method": "r²SCAN", "program": "dft", "energy_above_hull_meV_per_atom": 13, "magnetic_order": "none"}, "notes_on_the_results": {"notes": ["By Löwdin's projections, N's p orbital along the axis of Vzz holds 1.41 electrons, and the two across it 1.40 each on average. These counts move charge from anions to cations, so they compare only between sites with like neighbours, and to about 0.03 electron. In our tests an imbalance of under 0.2 electron followed the gradient poorly.", "At Hf1, Hf2 and Ag, a coarser mesh of k-points may change the gradient by up to a quarter, or by 0.04 × 10²¹ V/m² where it is small.", "Where the asymmetry is near 1, Vzz's sign and axis say little."]}, "run_times": {"this_property": ["r²SCAN single point with electric field gradients, 2 runs (10 atoms): 22 s (1,176 k-points) and 43 s (2,430 k-points) on 16 vCPUs (AMD EPYC).", "r²SCAN single point (10 atoms, 600 k-points): 57 s on 4 vCPUs (AMD EPYC).", "Together these used 21 vCPU-minutes."]}}